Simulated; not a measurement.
{"formula": "Pd2Pt6In", "space_group": "C2/m", "property": "Bader charges", "method": {"name": "r²SCAN, with Bader's analysis of the density", "program": "our DFT code", "known_error": "In our tests on over 100 crystals, our DFT code's and VASP's mean charges of an element differed by 0.01 e in the median, and by about 0.3 e at most, in perchlorates, where our DFT code's match a calculation with all the electrons."}, "notes": ["Sites are numbered by element in the order of the structure's list, and are given only where an element's atoms differ by 0.05 e or more.", "A Bader charge is not an oxidation state: in a salt it's usually smaller, and in an alloy it also counts how the atoms share the space.", "Our own script averages the atoms' charges, and gives any maximum of the density on a bond between two like atoms of a non-metal or metalloid to those atoms.", "Electrons between the atoms, as in an electride, count as an atom's unless the density has a maximum there.", "The values leave out spin–orbit coupling."], "structure": {"cell": {"a": 14.262, "b": 2.844, "c": 8.469, "beta": 125.29}, "sites": [["Pd", "4i", 0.3343, 0, 0.0007], ["Pt", "4i", 0.0012, 0, 0.6664], ["Pt", "4i", 0.3321, 0, 0.3312], ["Pt", "4i", 0.3346, 0, 0.6688], ["In", "2a", 0, 0, 0]], "relaxed_in": "r²SCAN", "starting_structure": "a calculated one from the Alexandria database"}, "values": {"mean_charges_e": {"Pd": -0.05, "Pt": -0.15, "In": 0.98}, "charges_of_unlike_sites_e": {"Pt1": -0.13, "Pt2": -0.08, "Pt3": -0.23}, "mean_basin_volumes_Å3": {"Pd": 14.8, "Pt": 16.2, "In": 13.1}}, "ground_state": {"method": "r²SCAN", "program": "our DFT code", "energy_above_hull_meV_per_atom": 46, "magnetic_order": "none"}, "notes_on_the_results": {"notes": ["The remaining notes are on the crystal's structure and ground state.", "The crystal lies 46 meV per atom above another structure of this formula, one built by analogy with a form of Pd₂Pt₆Sn, in space group P4_2/mnm."]}, "run_times": {"this_property": ["Our DFT code, r²SCAN single point with Bader charges (9 atoms, 576 k-points): 8 s on 16 vCPUs (AMD EPYC)."]}}